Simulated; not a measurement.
{"formula": "KSr2Cd2Sb3", "space_group": "Pnma", "property": "electric field gradients and quadrupole couplings", "method": {"name": "r²SCAN+rVV10", "program": "dft", "known_error": "In our tests on 74 crystals, 83 quadrupole couplings of various elements lay typically 10% from the measured ones, and within 25% four times in five, though small ones can be far off."}, "notes": ["The gradients are for atoms at rest. Vzz is the tensor's principal value of largest size. A coupling is the size of eQVzz/h, for the isotope's tabulated quadrupole moment Q (Stone, IAEA, INDC(NDS)-0833, 2021). A site's number counts its element's sites in the structure's order.", "Spin–orbit coupling is left out, which can move the gradients at and beside Sb. In our tests it moved some heavy elements' by next to nothing, and Bi's in Bi₂Se₃ by over half.", "The remaining notes are on the crystal's structure and ground state.", "The ground state's band edges weren't searched for again with spin–orbit coupling, so its gap with that may be too wide. The ground state's two gaps alone don't show whether spin–orbit coupling has inverted the bands.", "With spin–orbit coupling a gap in r²SCAN+rVV10 is usually too narrow, unless the bands are inverted, so it needn't be nearer the real one than the gap without."], "caution": "Some of these results are doubtful; see the notes after them.", "values": {"sites": {"K": {"Vzz_1e21_V_per_m2": 2.07, "asymmetry": 0.48, "isotope": "39K", "quadrupole_coupling_size_MHz": 3.02, "highest_NQR_line_MHz": 1.57}, "Sr1": {"Vzz_1e21_V_per_m2": -2.12, "asymmetry": 0.78, "isotope": "87Sr", "quadrupole_coupling_size_MHz": 15.6, "highest_NQR_line_MHz": 2.47}, "Sr2": {"Vzz_1e21_V_per_m2": 1.34, "asymmetry": 0.63, "isotope": "87Sr", "quadrupole_coupling_size_MHz": 9.91, "highest_NQR_line_MHz": 1.6}, "Cd1": {"Vzz_1e21_V_per_m2": 8.47, "asymmetry": 0.77}, "Cd2": {"Vzz_1e21_V_per_m2": -3.97, "asymmetry": 0.41}, "Sb1": {"Vzz_1e21_V_per_m2": -20.7, "asymmetry": 0.88, "Vzz_axis": "along b", "isotope": "121Sb", "quadrupole_coupling_size_MHz": 272, "highest_NQR_line_MHz": 73.4}, "Sb2": {"Vzz_1e21_V_per_m2": -17.8, "asymmetry": 0.02, "Vzz_axis": "at 77° to its shortest bond (to Cd)", "isotope": "121Sb", "quadrupole_coupling_size_MHz": 233, "highest_NQR_line_MHz": 69.9}, "Sb3": {"Vzz_1e21_V_per_m2": -21.9, "asymmetry": 0.04, "Vzz_axis": "at 89° to its shortest bond (to Cd)", "isotope": "121Sb", "quadrupole_coupling_size_MHz": 287, "highest_NQR_line_MHz": 86.2}}}, "structure": {"cell": {"a": 12.703, "b": 4.841, "c": 16.355}, "sites": [["K", "4c", 0.0923, 0.25, 0.0481], ["Sr", "4c", 0.1344, 0.25, 0.7823], ["Sr", "4c", 0.399, 0.25, 0.9251], ["Cd", "4c", 0.1308, 0.25, 0.2821], ["Cd", "4c", 0.1994, 0.25, 0.5779], ["Sb", "4c", 0.29, 0.25, 0.416], ["Sb", "4c", 0.3758, 0.25, 0.6928], ["Sb", "4c", 0.4202, 0.25, 0.1287]], "relaxed_in": "r²SCAN+rVV10", "starting_structure": "a calculated one from the Materials Project"}, "ground_state": {"method": "r²SCAN+rVV10", "program": "dft", "energy_above_hull_meV_per_atom": 0, "magnetic_order": "none"}, "notes_on_the_results": {"notes": ["By Löwdin's projections, Sb1's p orbital along the axis of Vzz holds 1.51 electrons, and the two across it 1.39 each on average; Sb2's p orbital along the axis of Vzz holds 1.54 electrons, and the two across it 1.43 each on average; Sb3's p orbital along the axis of Vzz holds 1.50 electrons, and the two across it 1.37 each on average. These counts move charge from anions to cations, so they compare only between sites with like neighbours, and to about 0.03 electron. In our tests an imbalance of under 0.2 electron followed the gradient poorly.", "Where the asymmetry is near 1, Vzz's sign and axis say little.", "The remaining notes are on the crystal's structure and ground state.", "In r²SCAN+rVV10, a gap as narrow as this crystal's is often half the real one, or less."]}, "run_times": {"this_property": ["r²SCAN+rVV10 single point with electric field gradients (32 atoms, 48 k-points): 36 s on 16 vCPUs (AMD EPYC).", "r²SCAN+rVV10 single point (32 atoms, 48 k-points): 67 s on 16 vCPUs (AMD EPYC).", "Together these used 27 vCPU-minutes."]}}